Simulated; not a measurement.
{"formula": "RbFe2AuCl8", "space_group": "P-1", "property": "relaxed structure and formation energy", "method": {"name": "r²SCAN+U+rVV10 (U = 2.5 eV on Fe)", "program": "dft", "known_error": "On oxides and halides with a U in our tests, it missed measured formation enthalpies by 0.03 eV per atom and volumes by 2% on average. Its competing phases and elements may have used any of our builds. Put on one zero, their energies agreed within 0.13 meV per atom in nine of ten, but about one magnetic run in fifty ended in another state."}, "notes": ["A learned potential took the relaxation's first steps, and DFT finished it. No distortion of lower symmetry was looked for, except any that an order of spins or orbitals brings, so the crystal may be unstable against one.", "The values with spin–orbit coupling rest on a further run, with no atom moved and the spins started along c. All the others leave it out.", "The hull is built from a list of measured and predicted phases of these elements, in the same method. Most of those were relaxed by a learned potential and then loosely by DFT, which in a few left the potential's cell as it was.", "The energies of the metals with a U, and of O₂, F₂ and Cl₂, each have a shift that is fitted to measured formation enthalpies.", "A label such as Cl1 counts that element's sites, in the structure's order.", "The formation energy is relative to bcc Rb, Fe's fitted energy, fcc Au and Cl₂'s fitted energy.", "Our list of phases has no other structure of this formula, so none was compared.", "Its gap is called direct or indirect in the zone of the magnetic cell, which is twice as large as the crystal's primitive cell and folds its bands.", "In our tests on five chlorides and bromides, the gap in r²SCAN with a U was up to 1.5 eV too narrow.", "With spin–orbit coupling a gap in r²SCAN+U+rVV10 is usually too narrow, so it needn't be nearer the real one than the gap without.", "r²SCAN+U+rVV10 can choose the wrong magnetic order, or give one to a crystal that really has none."], "structure": {"cell": {"a": 6.853, "b": 6.913, "c": 8.385, "alpha": 68.11, "beta": 85.13, "gamma": 67}, "sites": [["Rb", "1a", 0, 0, 0], ["Fe", "2i", 0.2054, 0.5907, 0.6763], ["Au", "1f", 0.5, 0, 0.5], ["Cl", "2i", 0.0986, 0.2799, 0.2156], ["Cl", "2i", 0.1774, 0.6605, 0.4015], ["Cl", "2i", 0.3769, 0.2314, 0.8263], ["Cl", "2i", 0.3893, 0.7738, 0.7379]], "relaxed_in": "r²SCAN+U+rVV10 (U = 2.5 eV on Fe)", "before_relaxation": {"source": "a calculated one from the Alexandria database", "space_group": "C2/m", "cell": {"a": 13.605, "b": 6.963, "c": 8.63, "beta": 113.74}, "sites": [["Rb", "2a", 0, 0, 0], ["Fe", "4i", 0.1924, 0, 0.6679], ["Au", "2d", 0, 0.5, 0.5], ["Cl", "4i", 0.1751, 0, 0.4046], ["Cl", "4i", 0.3617, 0, 0.8442], ["Cl", "8j", 0.1082, 0.2515, 0.7253]]}}, "values": {"formation_energy_eV_per_atom": -1.086, "energy_above_hull_meV_per_atom": 77, "band_gap_eV": 1.83, "gap_is_direct": false, "least_direct_gap_eV": 1.86, "density_g_per_cm3": 3.32, "volume_Å3_per_atom": 28.21, "magnetic_order": "antiferromagnetic", "kind_of_order_is_decided_in_this_method": true, "net_moment_μB_per_formula_unit": 0.0, "formation_energy_with_spin_orbit_eV_per_atom": -1.078, "band_gap_with_spin_orbit_eV": 1.69, "dimensions_of_bonding": 3, "is_polar": false, "nearest_neighbours_Å": {"Fe–Cl": 2.18, "Au–Cl": 2.31, "Rb–Cl": 3.3}, "neighbours": {"Rb": "10 Cl (8 at 3.30 to 3.56 and 2 at 4.11 Å) [2 more Cl at 4.40 Å]", "Fe": "4 Cl (1 at 2.18, 2 at 2.19 and 1 at 2.30 Å) [FeCl₄ tetrahedron, angles 102 to 114°]", "Au": "4 Cl (2 at 2.31 and 2 at 3.24 Å, the nearest two 180° apart) [AuCl₄, flat, with angles of 74, 106 and 180°; 2 more Cl at 3.55 Å]", "Cl1": "1 Fe at 2.19 Å, 1 Au at 3.24 Å and 1 Rb at 3.36 Å", "Cl2": "1 Fe at 2.18 Å and 1 Rb at 3.30 Å", "Cl3": "1 Fe at 2.19 Å and 2 Rb at 3.49 and 4.11 Å", "Cl4": "1 Fe at 2.30 Å, 1 Au at 2.31 Å (Fe–Cl–Au 115°) and 1 Rb at 3.56 Å"}, "shortest_distances_of_other_pairs_Å": {"Fe–Au": 3.89}, "lowest_mixture_of_other_formulas": [{"formula": "FeCl2", "space_group": "C2/m", "share_of_atoms": 0.5, "formation_energy_eV_per_atom": -1.217, "structure_is_from": "the Materials Project"}, {"formula": "RbAuCl4", "space_group": "C2/c", "share_of_atoms": 0.5, "formation_energy_eV_per_atom": -1.109, "structure_is_from": "the Materials Project"}], "energy_above_that_mixture_meV_per_atom": 77}, "notes_on_the_results": {"notes": ["The crystal's relaxation began in space group C2/m with 12 atoms in the primitive cell, and didn't keep that symmetry.", "Through its 4 Cl, Fe shares corners with 2 Au. Through its 4 Cl, Au shares corners with 4 Fe. That count leaves out Rb.", "Occupations of the d shells' natural orbitals, out of 1 for each spin, with U = 2.5 eV on Fe: Fe, majority 1.00 × 4, 0.99 and minority 0.26, 0.25, 0.23, 0.13, 0.12."]}, "run_times": {"relaxation_and_ground_state": ["The learned potential PET-OMat, first guess at the structure, which DFT may not use (12 atoms): 6 s on 4 vCPUs (AMD EPYC).", "r²SCAN+U+rVV10 single point, 3 runs (12 atoms): from 24 s (60 k-points, light settings) to 30 s (30 k-points, spin-polarised) on 4 vCPUs (Intel Xeon), summing to 82 s.", "r²SCAN+U+rVV10 single point, 28 runs (spin-polarised): from 5 s (12 atoms, 72 k-points, light settings) to 98 s (24 atoms, 72 k-points) on 16 vCPUs, summing to 12 min.", "r²SCAN+U+rVV10 relaxation, 5 runs (spin-polarised): from 15 s (12 atoms, 135 k-points, 2 steps) to 34 s (12 atoms, 60 k-points, 2 steps) on 16 vCPUs, summing to 2.1 min.", "r²SCAN+U+rVV10 single point with band energies, 4 runs (24 atoms, spin-polarised): from 20 s (12 k-points, bands at 14 k-points) to 3.6 min (72 k-points, bands at 95 k-points) on 16 vCPUs (Intel Xeon), summing to 7.7 min.", "r²SCAN+U+rVV10+SOC single point with band energies, 2 runs (24 atoms, 12 k-points): 26 s (bands at 14 k-points) and 77 s (with a search for the band edges over many further k-points) on 16 vCPUs.", "Together these used 6.4 vCPU-hours."]}}